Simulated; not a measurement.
{"formula": "LiPbLaSe3", "space_group": "P2_1/m", "property": "relaxed structure and formation energy", "method": {"name": "r²SCAN+rVV10", "program": "dft"}, "notes": ["A learned potential took the relaxation's first steps, and DFT finished it. No distortion of lower symmetry was looked for, except any that an order of spins or orbitals brings, so the crystal may be unstable against one.", "The values with spin–orbit coupling rest on a further run, with no atom moved. All the others leave it out. In our tests on four compounds of Pb, formation energies lay 0.12 eV per atom below measured enthalpies on average without the coupling, and 0.03 below with it.", "The hull is built from a list of measured and predicted phases of these elements, in the same method. Most of those were relaxed by a learned potential and then loosely by DFT, which in a few left the potential's cell as it was.", "Without spin–orbit coupling, which lowers free atoms of Tl, Pb, Bi and Po, the cohesive energy is too high.", "A label such as Se1 counts that element's sites, in the structure's order.", "The formation energy is relative to bcc Li, fcc Pb, double hcp La and trigonal Se.", "Our list of phases has no other structure of this formula, so none was compared."], "caution": "Some of these results are doubtful; see the notes after them.", "structure": {"cell": {"a": 8.867, "b": 4.124, "c": 9.072, "beta": 101.27}, "sites": [["Li", "2e", 0.0924, 0.25, 0.0905], ["Pb", "2e", 0.6565, 0.25, 0.6674], ["La", "2e", 0.1696, 0.25, 0.7232], ["Se", "2e", 0.095, 0.25, 0.3721], ["Se", "2e", 0.5961, 0.25, 0.3363], ["Se", "2e", 0.8018, 0.25, 0.0187]], "relaxed_in": "r²SCAN+rVV10", "before_relaxation": {"source": "a calculated one from the Alexandria database", "space_group": "P2_1/m", "cell": {"a": 8.97, "b": 4.147, "c": 9.144, "beta": 100.32}, "sites": [["Li", "2e", 0.0924, 0.25, 0.0889], ["Pb", "2e", 0.6556, 0.25, 0.6689], ["La", "2e", 0.1662, 0.25, 0.7209], ["Se", "2e", 0.0956, 0.25, 0.3718], ["Se", "2e", 0.6009, 0.25, 0.3408], ["Se", "2e", 0.8036, 0.25, 0.024]]}}, "values": {"formation_energy_eV_per_atom": -1.5, "energy_above_hull_meV_per_atom": 60, "cohesive_energy_eV_per_atom": 4.34, "band_gap_eV": 1.87, "gap_is_direct": false, "least_direct_gap_eV": 2.02, "density_g_per_cm3": 6.02, "volume_Å3_per_atom": 27.11, "magnetic_order": "none", "formation_energy_with_spin_orbit_eV_per_atom": -1.462, "band_gap_with_spin_orbit_eV": 1.8, "least_direct_gap_with_spin_orbit_eV": 1.85, "dimensions_of_bonding": 3, "is_polar": false, "nearest_neighbours_Å": {"Li–Se": 2.53, "Pb–Se": 2.95, "La–Se": 3.05}, "neighbours": {"Li": "4 Se (1 at 2.53, 2 at 2.54 and 1 at 2.55 Å), 2 Li at 2.93 Å and 2 Pb at 3.48 Å [LiSe₄ tetrahedron, angles 94 to 117°]", "Pb": "6 Se at 2.95 to 3.20 Å and 2 Li at 3.48 Å [PbSe₆ octahedron, angles 83 to 99°]", "La": "7 Se (2 at 3.05, 2 at 3.09 and 3 at 3.12 Å)", "Se1": "1 Li at 2.55 Å, 2 Pb at 3.09 Å and 3 La at 3.12 Å", "Se2": "3 Pb (1 at 2.95 and 2 at 3.04 Å) and 2 La at 3.05 Å", "Se3": "3 Li (1 at 2.53 and 2 at 2.54 Å), 2 La at 3.09 Å and 1 Pb at 3.20 Å"}, "shortest_distances_of_other_pairs_Å": {"Li–La": 3.53}, "lowest_mixture_of_other_formulas": [{"formula": "La2Se3", "space_group": "Pnma", "share_of_atoms": 0.417, "formation_energy_eV_per_atom": -2.356, "structure_is_by_analogy": true}, {"formula": "PbSe", "space_group": "Fm-3m", "share_of_atoms": 0.333, "formation_energy_eV_per_atom": -0.669, "structure_is_from": "the Materials Project"}, {"formula": "Li2Se", "space_group": "Fm-3m", "share_of_atoms": 0.25, "formation_energy_eV_per_atom": -1.42, "structure_is_from": "the Materials Project"}], "energy_above_that_mixture_meV_per_atom": 60}, "notes_on_the_results": {"notes": ["Through its 4 Se, Li shares edges with 2 Li, 2 Pb and 3 La, and corners with 2 Li (Li–Se–Li 108°), 1 Pb and 3 La. Through its 6 Se, Pb shares edges with 2 Li, 4 Pb and 4 La, and corners with 1 Li and 6 La. Through its 7 Se, La shares faces with 2 La, edges with 3 Li, 4 Pb and 2 La, and corners with 3 Li and 6 Pb.", "No moments survive from a start with parallel spins.", "The band gap is indirect, from a point near k = (0.53, 0, −0.27) to Γ. The least direct gap lies at a point near k = (0.55, 0, −0.32). Here k is in the reciprocal axes of the conventional cell.", "Spin–orbit coupling narrows the gap in r²SCAN+rVV10 little, if at all. In our tests on such compounds of Pb, Bi or Po, that gap was typically 20 to 30% narrower than HSE06's, which may itself be too wide."], "on_the_method": {"known_error": "On compounds with a large volume per atom in our tests, it missed measured formation enthalpies by 0.06 eV per atom and volumes by 1.7% on average. Its competing phases and elements may have used any of our builds. Put on one zero, their energies agreed within 0.13 meV per atom in nine of ten, but about one magnetic run in fifty ended in another state."}}, "run_times": {"relaxation_and_ground_state": ["The learned potential PET-MAD, first guess at the structure, which DFT may not use (12 atoms): 19 s on 4 vCPUs (Intel Xeon).", "r²SCAN+rVV10 single point, 2 runs (12 atoms): 16 s (24 k-points) and 37 s (36 k-points, spin-polarised) on 4 vCPUs (Intel Xeon).", "r²SCAN+rVV10 single point (12 atoms, 120 k-points): 8 s on 16 vCPUs (Intel Xeon).", "r²SCAN+rVV10 relaxation (12 atoms, 36 k-points, 7 steps): 18 s on 16 vCPUs (Intel Xeon).", "r²SCAN+rVV10 single point with band energies, 3 runs (12 atoms, 36 k-points): from 8 s (bands at 85 k-points) to 15 s (bands at 55 k-points) on 16 vCPUs (Intel Xeon), summing to 33 s.", "r²SCAN+rVV10 single point with band energies (12 atoms, 36 k-points, bands at 11 k-points): 23 s on 4 vCPUs (Intel Xeon).", "r²SCAN+rVV10+SOC single point with band energies (12 atoms, 24 k-points, bands at 15 k-points): 26 s on 16 vCPUs (Intel Xeon).", "Together these used 29 vCPU-minutes."]}}